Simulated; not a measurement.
{"material": "amorphous SiO₂/largely crystalline HfO₂ with an oxide layer of 50% Ca and 50% Po", "family": "dipole layers between amorphous silica and largely crystalline hafnia", "design": {"dopant": "Ca", "codopant": "Po", "share": 50}, "added_cations_1e14_per_cm2": {"Ca": 3.63, "Po": 3.63}, "method": "Learned potentials made this structure. NEP89 quenched the two films, and PET-MAD relaxed them, and then, with every mass set to 25 u, melted the middle of the stack at 5000 K, held it at 3200 K for 4.5 ps, cooled it to 1400 K in 9 ps and then to 100 K, and relaxed it. r²SCAN at 500 eV (PAW, Γ point, dipole correction) then relaxed it for up to 12 steps, towards 0.12 eV/Å. Atoms tagged 0 stayed where the potentials put them, and those tagged 2 moved as one body. The undoped stacks' and crystalline oxides' values were calculated beforehand in the DFT code, with the same PAW files. A threshold shift is the vacuum step of a blank, which is the same stack with a layer of HfO₂, less this stack's.", "check_against_measurements": "This method missed its check: for six elements, differences between mean shifts were 0.32 V off, where 0.25 was allowed and predicting no change gives 0.44. That supports a large change's direction, and not its size. The other quantities are unchecked. No measured shift was compared for Ca. No measured shift was compared for Po.", "limits": "There is no silicon channel, gate metal or fixed charge, and the layer was put at the interface by hand. The potentials have no explicit long-range electrostatics. PET-MAD's energies favour large dipoles more than r²SCAN's do, so it probably exaggerates differences between layers. The slab's free faces can set its gap. The melt's height is fixed by an assumed volume for each oxide, which the added thickness mostly repeats.", "note": "This is one small glass. Its step scatters from glass to glass by 0.6 to 1.2 V, depending on the layer, so only the mean of many is a prediction. A state's shares are as the DFT code divides it among the atoms, and another division would give other shares.", "zero_of_the_shifts": "The blank only adds HfO₂ to HfO₂, which should shift nothing, yet its vacuum step lies 0.26 ± 0.05 V from that of the stack with no layer, for an unknown cause. So the zero of these shifts is unsure by about that much, and those from the blank were mostly more negative than the measured ones.", "threshold_shift_of_all_cells_V": {"mean": -0.968, "standard_error": 0.074, "cells": 127, "mean_from_the_stack_with_no_layer": -0.707}, "r2SCAN": {"vacuum_step_hafnia_less_silica_eV": -1.446, "slab_gap_eV": 3.359, "highest_filled_state_shares": {"O": 0.84, "Si": 0.03, "Hf": 0.0, "Po": 0.12, "Ca": 0.01}, "lowest_empty_state_shares": {"O": 0.46, "Si": 0.01, "Hf": 0.11, "Po": 0.41, "Ca": 0.02}, "threshold_shift_V": 0.05, "largest_force_left_eV_per_angstrom": 0.493, "dopants": {"Ca": {"effective_coordination_number": 5.27, "oxygen_bond_angstrom": 2.352, "share_of_its_oxygens_on_Si": 0.52, "share_of_its_oxygens_on_Hf": 0.67}, "Po": {"effective_coordination_number": 4.06, "oxygen_bond_angstrom": 2.1, "share_of_its_oxygens_on_Si": 0.71, "share_of_its_oxygens_on_Hf": 0.24}}, "Si_O_Si_bridges": 37, "oxygens_on_one_Si": 22, "O_O_bonds": 0}, "structure_from_the_learned_potentials": {"cell_angstrom": [10.5, 10.5, 29.0], "elements": "O O Si O Si O O O O O Si Si O O O O O O O Si O O Si O O O O O Si O O O O Si O Si O Si O O Si O O O Si O O O Si O Si Si Si Si Si O O O O O O O O O Si Si Si Si O Si O Si O O O Hf O O O O O O O Hf Hf O O O O O Hf Hf O O O O O O Hf Hf O O Hf O Hf O O Hf Hf O Hf Hf O O Hf O Hf O O Hf O O O O O O Hf O Hf O O Hf O O O Hf O Hf Hf O O Hf Hf O Po O O O O Ca Po O Ca O Ca O O Po Po Ca O O O O", "tags": "11101100100001111100010011001010101110101001101101000000001100000111111121221212111222211121221111211111122112211222122221212222112211121122211211111111111111111111", "positions_angstrom": [[0.425, 0.312, 20.037], [10.256, 4.016, 9.344], [1.162, 0.737, 9.229], [2.556, 7.418, 8.702], [0.465, 2.142, 14.889], [6.612, 4.173, 15.69], [2.048, 0.667, 7.875], [3.734, 3.728, 5.941], [1.334, 9.675, 9.777], [0.396, 8.59, 7.657], [4.088, 7.032, 8.351], [5.14, 9.681, 6.822], [4.251, 5.845, 7.264], [1.069, 1.405, 13.591], [4.132, 9.844, 11.455], [9.31, 9.167, 13.947], [0.313, 7.328, 10.013], [1.769, 4.516, 12.379], [7.866, 5.01, 7.552], [4.957, 4.532, 6.625], [5.914, 10.472, 8.024], [8.158, 10.454, 9.424], [1.022, 4.642, 8.515], [4.654, 8.32, 7.561], [8.191, 3.76, 12.495], [6.209, 8.984, 10.104], [7.579, 8.41, 7.853], [7.849, 2.363, 8.291], [10.176, 7.742, 14.16], [9.134, 9.117, 5.78], [4.03, 5.143, 16.117], [1.551, 3.405, 7.603], [7.134, 4.131, 9.965], [1.189, 8.236, 9.005], [8.843, 1.944, 10.776], [10.039, 7.03, 11.408], [6.746, 9.997, 12.539], [7.139, 3.821, 8.371], [3.57, 6.149, 11.698], [9.204, 5.132, 5.409], [2.784, 4.825, 11.144], [6.347, 9.361, 5.747], [3.873, 10.435, 6.149], [2.113, 5.011, 9.686], [5.616, 9.342, 11.552], [7.524, 7.031, 5.666], [6.106, 5.375, 11.889], [10.214, 1.139, 8.588], [2.306, 0.413, 6.291], [1.438, 1.721, 10.475], [7.704, 5.474, 6.003], [7.001, 9.549, 8.847], [0.225, 5.644, 5.797], [2.143, 3.384, 6.061], [7.676, 8.526, 6.227], [5.615, 3.677, 7.842], [6.231, 4.824, 5.597], [2.024, 1.841, 5.558], [4.985, 6.634, 9.669], [1.305, 3.595, 15.176], [0.423, 7.21, 5.34], [0.58, 5.734, 7.39], [1.295, 9.807, 5.625], [1.266, 4.502, 5.232], [0.193, 8.676, 6.065], [5.107, 6.491, 11.287], [6.911, 4.009, 11.548], [8.778, 1.417, 9.227], [9.811, 5.452, 11.515], [5.411, 4.434, 16.653], [5.993, 2.729, 12.102], [4.394, 2.879, 12.436], [9.12, 6.932, 21.933], [7.2, 0.545, 16.228], [7.37, 9.685, 23.707], [5.623, 8.396, 23.327], [3.874, 0.321, 20.15], [2.125, 4.413, 21.744], [3.873, 5.512, 20.006], [3.874, 2.002, 23.766], [9.247, 0.214, 18.132], [5.991, 8.377, 17.715], [0.462, 7.507, 12.714], [9.126, 3.154, 23.331], [0.372, 0.569, 22.233], [5.628, 4.404, 21.747], [0.376, 2.003, 23.76], [7.43, 0.32, 19.976], [3.955, 8.354, 19.604], [5.056, 3.173, 17.685], [9.121, 8.397, 23.326], [9.167, 9.398, 19.651], [3.868, 9.687, 23.701], [7.372, 7.245, 23.754], [0.305, 3.069, 19.812], [2.149, 2.777, 18.152], [5.633, 7.772, 12.171], [7.318, 8.255, 19.906], [7.372, 5.814, 22.227], [7.596, 1.382, 18.159], [0.379, 8.248, 19.938], [2.271, 0.256, 18.105], [5.6, 9.47, 19.644], [7.198, 3.021, 19.473], [2.16, 9.358, 19.599], [3.869, 7.247, 23.753], [3.872, 4.442, 23.699], [2.06, 4.243, 19.604], [0.416, 1.597, 18.329], [0.368, 9.688, 23.698], [3.87, 5.816, 22.227], [7.467, 6.874, 18.454], [7.321, 5.558, 20.065], [7.376, 2.001, 23.768], [3.873, 0.569, 22.239], [0.374, 4.443, 23.695], [7.68, 8.205, 13.273], [5.626, 9.655, 21.749], [2.123, 6.935, 21.929], [5.626, 3.151, 23.334], [2.125, 1.683, 21.945], [9.104, 8.02, 18.081], [5.622, 6.929, 21.937], [0.306, 5.579, 20.096], [2.12, 9.659, 21.743], [9.124, 4.408, 21.744], [2.125, 3.154, 23.329], [5.625, 1.68, 21.952], [3.784, 1.655, 18.578], [3.826, 1.492, 12.932], [9.123, 1.683, 21.947], [7.374, 0.566, 22.24], [9.446, 2.517, 14.521], [5.848, 5.525, 17.901], [2.978, 9.77, 14.433], [2.121, 8.399, 23.323], [1.821, 5.494, 18.069], [5.529, 4.247, 19.649], [0.371, 5.818, 22.222], [7.377, 4.441, 23.702], [9.116, 9.658, 21.747], [9.05, 4.108, 19.534], [0.34, 6.839, 18.434], [0.373, 7.247, 23.749], [2.61, 4.943, 14.434], [5.501, 0.477, 18.179], [9.157, 2.711, 17.946], [1.862, 8.154, 17.915], [8.861, 6.718, 14.173], [8.044, 1.39, 13.029], [5.698, 9.706, 16.1], [3.918, 3.0, 20.021], [1.49, 9.592, 16.1], [6.582, 8.305, 14.997], [3.701, 6.743, 18.005], [3.821, 3.582, 11.085], [9.06, 5.534, 18.086], [2.446, 0.012, 12.665], [10.306, 3.45, 11.334], [8.504, 4.538, 14.723], [4.189, 3.892, 13.724], [0.61, 7.619, 15.43], [0.614, 1.278, 16.25], [8.601, 7.753, 11.545]]}, "structure_after_r2SCAN": {"cell_angstrom": [10.5, 10.5, 29.0], "elements": "O O Si O Si O O O O O Si Si O O O O O O O Si O O Si O O O O O Si O O O O Si O Si O Si O O Si O O O Si O O O Si O Si Si Si Si Si O O O O O O O O O Si Si Si Si O Si O Si O O O Hf O O O O O O O Hf Hf O O O O O Hf Hf O O O O O O Hf Hf O O Hf O Hf O O Hf Hf O Hf Hf O O Hf O Hf O O Hf O O O O O O Hf O Hf O O Hf O O O Hf O Hf Hf O O Hf Hf O Po O O O O Ca Po O Ca O Ca O O Po Po Ca O O O O", "tags": "11101100100001111100010011001010101110101001101101000000001100000111111121221212111222211121221111211111122112211222122221212222112211121122211211111111111111111111", "positions_angstrom": [[0.114, 0.715, 19.437], [10.306, 4.044, 9.402], [1.215, 0.728, 9.25], [2.556, 7.418, 8.702], [0.406, 2.444, 14.491], [6.435, 4.322, 15.212], [2.048, 0.667, 7.875], [3.734, 3.728, 5.941], [1.322, 9.655, 9.79], [0.396, 8.59, 7.657], [4.088, 7.032, 8.351], [5.14, 9.681, 6.822], [4.251, 5.845, 7.264], [1.184, 1.768, 13.276], [4.005, 9.884, 11.216], [9.32, 9.161, 13.934], [0.353, 7.313, 10.034], [1.564, 4.672, 12.127], [7.866, 5.01, 7.552], [4.957, 4.532, 6.625], [5.914, 10.472, 8.024], [8.175, 10.46, 9.388], [1.022, 4.642, 8.515], [4.654, 8.32, 7.561], [8.085, 3.879, 12.447], [6.223, 9.0, 10.119], [7.579, 8.41, 7.853], [7.849, 2.363, 8.291], [9.986, 7.654, 14.118], [9.134, 9.117, 5.78], [3.908, 5.646, 15.533], [1.551, 3.405, 7.603], [7.056, 4.173, 9.954], [1.189, 8.236, 9.005], [8.754, 1.988, 10.805], [9.955, 7.084, 11.354], [6.548, 10.124, 12.517], [7.139, 3.821, 8.371], [3.486, 6.174, 11.684], [9.204, 5.132, 5.409], [2.706, 4.879, 11.01], [6.347, 9.361, 5.747], [3.873, 10.435, 6.149], [2.205, 5.093, 9.522], [5.484, 9.433, 11.471], [7.524, 7.031, 5.666], [6.045, 5.521, 11.887], [10.253, 1.201, 8.711], [2.306, 0.413, 6.291], [1.652, 1.595, 10.521], [7.704, 5.474, 6.003], [7.001, 9.549, 8.847], [0.225, 5.644, 5.797], [2.143, 3.384, 6.061], [7.676, 8.526, 6.227], [5.615, 3.677, 7.842], [6.231, 4.824, 5.597], [2.024, 1.841, 5.558], [4.956, 6.668, 9.68], [1.008, 3.986, 14.848], [0.423, 7.21, 5.34], [0.58, 5.734, 7.39], [1.295, 9.807, 5.625], [1.266, 4.502, 5.232], [0.193, 8.676, 6.065], [5.014, 6.584, 11.289], [6.806, 4.146, 11.534], [8.773, 1.441, 9.273], [9.481, 5.564, 11.368], [5.208, 4.798, 16.079], [5.864, 2.911, 12.126], [4.251, 2.95, 12.377], [8.826, 7.362, 21.298], [6.897, 0.97, 15.504], [7.076, 10.115, 23.071], [5.328, 8.826, 22.691], [3.627, 0.746, 19.522], [1.83, 4.843, 21.108], [3.604, 5.916, 19.369], [3.58, 2.432, 23.13], [8.916, 0.636, 17.527], [5.561, 8.765, 17.191], [0.365, 7.352, 12.748], [8.832, 3.584, 22.696], [0.077, 0.999, 21.597], [5.334, 4.834, 21.111], [0.082, 2.433, 23.125], [7.09, 0.755, 19.329], [3.666, 8.753, 19.112], [4.71, 3.583, 17.086], [8.826, 8.827, 22.69], [8.876, 9.783, 19.028], [3.573, 10.117, 23.066], [7.077, 7.675, 23.118], [-0.023, 3.481, 19.192], [1.845, 3.156, 17.578], [5.469, 7.892, 12.16], [7.038, 8.682, 19.274], [7.078, 6.244, 21.591], [7.284, 1.807, 17.521], [0.087, 8.658, 19.236], [1.998, 0.629, 17.549], [5.296, 9.888, 19.035], [6.925, 3.442, 18.802], [1.888, 9.738, 19.018], [3.575, 7.677, 23.117], [3.578, 4.872, 23.063], [1.766, 4.654, 18.977], [0.116, 1.979, 17.784], [0.073, 10.118, 23.062], [3.576, 6.246, 21.591], [7.174, 7.316, 17.81], [7.084, 5.99, 19.424], [7.082, 2.43, 23.132], [3.578, 0.999, 21.603], [0.079, 4.873, 23.059], [7.61, 8.36, 13.15], [5.332, 10.085, 21.113], [1.828, 7.365, 21.293], [5.332, 3.581, 22.698], [1.83, 2.113, 21.309], [8.805, 8.424, 17.439], [5.327, 7.359, 21.301], [-0.018, 5.988, 19.397], [1.825, 10.089, 21.108], [8.83, 4.838, 21.108], [1.831, 3.584, 22.694], [5.331, 2.11, 21.316], [3.484, 2.051, 17.957], [3.888, 1.455, 12.762], [8.828, 2.113, 21.312], [7.079, 0.996, 21.604], [9.379, 2.724, 14.122], [5.647, 5.89, 17.294], [2.837, 9.854, 14.176], [1.827, 8.829, 22.687], [1.604, 5.872, 17.424], [5.237, 4.643, 19.045], [0.077, 6.248, 21.586], [7.082, 4.871, 23.066], [8.822, 10.088, 21.111], [8.768, 4.567, 18.881], [0.104, 7.247, 17.665], [0.078, 7.677, 23.113], [2.355, 5.271, 14.094], [5.204, 0.855, 17.466], [8.873, 3.151, 17.223], [1.687, 8.538, 17.349], [8.616, 6.747, 14.065], [7.641, 1.657, 13.22], [5.416, 10.048, 15.51], [3.638, 3.395, 19.408], [1.158, 9.861, 15.605], [6.514, 8.522, 14.853], [3.503, 7.189, 17.441], [3.718, 3.626, 11.006], [8.738, 5.898, 17.321], [2.367, 0.203, 12.352], [10.016, 3.614, 11.43], [8.573, 4.657, 15.105], [3.794, 3.89, 13.636], [0.347, 7.463, 15.441], [0.437, 1.524, 15.795], [8.622, 7.995, 11.463]]}, "run_times": ["melt and quench of 2 cells with the learned potential PET-MAD, 64 runs (164 atoms): 1,978 to 8,835 s each on 4 vCPUs (AMD EPYC, Intel Xeon).", "r²SCAN relaxation, 127 runs (164 atoms): 495 to 2,556 s each on 16 vCPUs (AMD EPYC, Intel Xeon).", "HSE06 single point, 4 runs (164 atoms): 1,406 to 2,789 s each on 16 vCPUs (Intel Xeon)."]}